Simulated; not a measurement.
{"series": "Exchange of X in ZrX4 with NH3, in the gas", "what_changes": "the ligand X", "about": "These values are gathered from the members' own records, and the series may have further members that aren't given here. A pair of members is compared in the methods that have both. The methods disagree on it if two put it in opposite orders, each by more than any stated margin, and it's otherwise too close to tell if one is within that margin. Signs are counted likewise. A percentage is null where the mean size is within the margin. Agreement between methods doesn't show that they're right.", "quantities": [{"quantity": "the reaction's enthalpy at 298 K, in kJ/mol", "methods_and_checks": ["Single points, in Gaussian bases, on PBE0-D3(BJ) structures, with shared vibrational and spin–orbit terms. CCSD(T) is in a triple-zeta basis, with MP2's correction to quadruple zeta. A member may never have been made. The check that follows covers only the members that are marked as within it. On 30 measured exchange enthalpies (nearly all the mean, per ligand, of replacing all of a centre's halides, methyls or hydrides with HF or water), ωB97M-V is off by a mean of 5 kJ/mol (11%), and passes the marks that were set beforehand."], "members": [{"member": "ZrH4 (X = H)", "ωB97M-V": -127.7, "PBE0-D3(BJ)": -127.0, "r²SCAN-D4": -136.6, "ωB97M(2)": -133.5, "CCSD(T)": -132.6}, {"member": "ZrMe4 (X = Me)", "ωB97M-V": -114.6, "PBE0-D3(BJ)": -110.3, "r²SCAN-D4": -113.7, "ωB97M(2)": -118.1, "CCSD(T)": -116.8}, {"member": "ZrEt4 (X = Et)", "ωB97M-V": -123.1, "PBE0-D3(BJ)": -117.7, "r²SCAN-D4": -121.4, "ωB97M(2)": -125.4, "CCSD(T)": -123.1}, {"member": "ZrF4 (X = F)", "ωB97M-V": 111.7, "PBE0-D3(BJ)": 108.0, "r²SCAN-D4": 115.9, "ωB97M(2)": 112.5, "CCSD(T)": 106.1}, {"member": "ZrCl4 (X = Cl)", "ωB97M-V": 75.2, "PBE0-D3(BJ)": 78.9, "r²SCAN-D4": 81.1, "ωB97M(2)": 77.7, "CCSD(T)": 75.8}, {"member": "ZrBr4 (X = Br)", "ωB97M-V": 73.0, "PBE0-D3(BJ)": 80.4, "r²SCAN-D4": 81.0, "ωB97M(2)": 81.1, "CCSD(T)": 78.3}, {"member": "ZrI4 (X = I)", "ωB97M-V": 58.2, "PBE0-D3(BJ)": 70.9, "r²SCAN-D4": 68.4, "ωB97M(2)": 73.3, "CCSD(T)": 70.7}, {"member": "Zr(NMe2)4 (X = NMe2, dimethylamido)", "ωB97M-V": 5.4, "PBE0-D3(BJ)": 8.9, "r²SCAN-D4": 8.5, "ωB97M(2)": 7.9, "CCSD(T)": 9.7}, {"member": "Zr(NEtMe)4 (X = NEtMe, ethylmethylamido)", "ωB97M-V": 0.3, "PBE0-D3(BJ)": 3.7, "r²SCAN-D4": 1.6, "ωB97M(2)": 2.9}, {"member": "Zr(NEt2)4 (X = NEt2, diethylamido)", "ωB97M-V": -2.3, "PBE0-D3(BJ)": 0.8, "r²SCAN-D4": -4.9, "ωB97M(2)": -0.7}, {"member": "Zr(OMe)4 (X = OMe, methoxo)", "ωB97M-V": 76.8, "PBE0-D3(BJ)": 75.8, "r²SCAN-D4": 78.6, "ωB97M(2)": 78.9, "CCSD(T)": 78.1}, {"member": "Zr(OEt)4 (X = OEt, ethoxo)", "ωB97M-V": 78.4, "PBE0-D3(BJ)": 77.7, "r²SCAN-D4": 79.8, "ωB97M(2)": 81.1, "CCSD(T)": 81.3}, {"member": "Zr(OiPr)4 (X = OiPr, isopropoxo)", "ωB97M-V": 79.2, "PBE0-D3(BJ)": 78.1, "r²SCAN-D4": 80.2, "ωB97M(2)": 82.3}, {"member": "Zr(OtBu)4 (X = OtBu, tert-butoxo)", "ωB97M-V": 82.6, "PBE0-D3(BJ)": 81.7, "r²SCAN-D4": 82.6, "ωB97M(2)": 86.3}], "agreement": {"margin": 4.0, "all methods": {"on_each_member's_sign": {"agree": 12, "disagree": 0, "too_close_to_tell": 2}, "on_each_pair's_order": {"agree": 75, "disagree": 0, "too_close_to_tell": 16}}, "PBE0-D3(BJ) against ωB97M-V": {"on_each_member's_sign": {"agree": 12, "disagree": 0, "too_close_to_tell": 2}, "on_each_pair's_order": {"agree": 76, "disagree": 0, "too_close_to_tell": 15}, "mean_difference": 2.63, "mean_absolute_difference_as_percent_of_the_mean_size": 5.1, "mean_absolute_difference_in_changes_between_members_as_percent_of_their_mean_size": 5.2}, "r²SCAN-D4 against ωB97M-V": {"on_each_member's_sign": {"agree": 12, "disagree": 0, "too_close_to_tell": 2}, "on_each_pair's_order": {"agree": 75, "disagree": 0, "too_close_to_tell": 16}, "mean_difference": 2.0, "mean_absolute_difference_as_percent_of_the_mean_size": 5.1, "mean_absolute_difference_in_changes_between_members_as_percent_of_their_mean_size": 5.5}, "ωB97M(2) against ωB97M-V": {"on_each_member's_sign": {"agree": 12, "disagree": 0, "too_close_to_tell": 2}, "on_each_pair's_order": {"agree": 79, "disagree": 0, "too_close_to_tell": 12}, "mean_difference": 2.37, "mean_absolute_difference_as_percent_of_the_mean_size": 5.6, "mean_absolute_difference_in_changes_between_members_as_percent_of_their_mean_size": 5.7}, "CCSD(T) against ωB97M-V": {"on_each_member's_sign": {"agree": 10, "disagree": 0}, "on_each_pair's_order": {"agree": 39, "disagree": 0, "too_close_to_tell": 6}, "mean_difference": 1.42, "mean_absolute_difference_as_percent_of_the_mean_size": 4.7, "mean_absolute_difference_in_changes_between_members_as_percent_of_their_mean_size": 5.8}}}, {"quantity": "the saddle point's enthalpy over the separate reactants at 298 K, in kJ/mol", "methods_and_checks": ["Single points, in Gaussian bases, on PBE0-D3(BJ) structures, with shared vibrational and spin–orbit terms. CCSD(T) is in a triple-zeta basis, with MP2's correction to quadruple zeta. A member may never have been made. The check that follows covers only the members that are marked as within it. A check on 9 measured activation energies (of β-hydride elimination from alkyls of B, Al and Ga, and of the decay of SiH4, Si2H6 and GeH4) missed its marks, as only 5 gave a saddle in PBE0. With ωB97M-V added for such saddles, 9 of the same cases give one, and ωB97M-V is off by a mean of 10 kJ/mol (6.3%), and most on Si2H6, whose saddle lies under its products. Its changes between like molecules are 83% off, and too few are clear for a verdict. Any complex of the two reactants isn't calculated here. Where a Lewis acid meets a base such as NH3 or H2O, the barrier from their complex can be higher by 100 kJ/mol or more."], "members": [{"member": "ZrH4 (X = H)", "note": "The saddle lies below the separate reactants, which first bind to each other.", "ωB97M-V": -21.4, "PBE0-D3(BJ)": -38.5, "r²SCAN-D4": -44.6, "ωB97M(2)": -24.5, "CCSD(T)": -23.3}, {"member": "ZrMe4 (X = Me)", "ωB97M-V": 31.3, "PBE0-D3(BJ)": 23.2, "r²SCAN-D4": 19.6, "ωB97M(2)": 30.9, "CCSD(T)": 29.7}, {"member": "ZrEt4 (X = Et)", "ωB97M-V": 15.8, "PBE0-D3(BJ)": 10.1, "r²SCAN-D4": 5.6, "ωB97M(2)": 14.9, "CCSD(T)": 14.4}, {"member": "ZrCl4 (X = Cl)", "note": "In enthalpy the saddle lies below the separate products, so parting those takes more than this barrier.", "ωB97M-V": 70.8, "PBE0-D3(BJ)": 65.9, "r²SCAN-D4": 66.2, "ωB97M(2)": 74.3, "CCSD(T)": 73.0}, {"member": "ZrBr4 (X = Br)", "ωB97M-V": 75.5, "PBE0-D3(BJ)": 69.0, "r²SCAN-D4": 68.4, "ωB97M(2)": 82.5, "CCSD(T)": 78.3}, {"member": "ZrI4 (X = I)", "ωB97M-V": 73.3, "PBE0-D3(BJ)": 64.5, "r²SCAN-D4": 62.0, "ωB97M(2)": 83.9, "CCSD(T)": 79.0}, {"member": "Zr(NMe2)4 (X = NMe2, dimethylamido)", "ωB97M-V": 9.2, "PBE0-D3(BJ)": 5.3, "r²SCAN-D4": 5.3, "ωB97M(2)": 10.9, "CCSD(T)": 8.0}, {"member": "Zr(NEtMe)4 (X = NEtMe, ethylmethylamido)", "ωB97M-V": 14.0, "PBE0-D3(BJ)": 8.8, "r²SCAN-D4": 9.0, "ωB97M(2)": 15.1}, {"member": "Zr(NEt2)4 (X = NEt2, diethylamido)", "ωB97M-V": 18.0, "PBE0-D3(BJ)": 15.6, "r²SCAN-D4": 14.2, "ωB97M(2)": 20.6}, {"member": "Zr(OMe)4 (X = OMe, methoxo)", "note": "In enthalpy the saddle lies below the separate products, so parting those takes more than this barrier.", "ωB97M-V": 40.4, "PBE0-D3(BJ)": 34.5, "r²SCAN-D4": 30.3, "ωB97M(2)": 42.2, "CCSD(T)": 39.7}, {"member": "Zr(OEt)4 (X = OEt, ethoxo)", "note": "In enthalpy the saddle lies below the separate products, so parting those takes more than this barrier.", "ωB97M-V": 35.7, "PBE0-D3(BJ)": 30.5, "r²SCAN-D4": 26.7, "ωB97M(2)": 38.8, "CCSD(T)": 36.2}, {"member": "Zr(OiPr)4 (X = OiPr, isopropoxo)", "note": "In enthalpy the saddle lies below the separate products, so parting those takes more than this barrier.", "ωB97M-V": 37.3, "PBE0-D3(BJ)": 32.8, "r²SCAN-D4": 29.0, "ωB97M(2)": 40.9}, {"member": "Zr(OtBu)4 (X = OtBu, tert-butoxo)", "note": "In enthalpy the saddle lies below the separate products, so parting those takes more than this barrier.", "ωB97M-V": 33.6, "PBE0-D3(BJ)": 30.5, "r²SCAN-D4": 27.4, "ωB97M(2)": 39.0}], "agreement": {"margin": 4.0, "all methods": {"on_each_member's_sign": {"agree": 13, "disagree": 0}, "on_each_pair's_order": {"agree": 63, "disagree": 1, "too_close_to_tell": 14}}, "PBE0-D3(BJ) against ωB97M-V": {"on_each_member's_sign": {"agree": 13, "disagree": 0}, "on_each_pair's_order": {"agree": 64, "disagree": 0, "too_close_to_tell": 14}, "mean_difference": -6.25, "mean_absolute_difference_as_percent_of_the_mean_size": 17.1, "mean_absolute_difference_in_changes_between_members_as_percent_of_their_mean_size": 11.4}, "r²SCAN-D4 against ωB97M-V": {"on_each_member's_sign": {"agree": 13, "disagree": 0}, "on_each_pair's_order": {"agree": 63, "disagree": 0, "too_close_to_tell": 15}, "mean_difference": -8.8, "mean_absolute_difference_as_percent_of_the_mean_size": 24.0, "mean_absolute_difference_in_changes_between_members_as_percent_of_their_mean_size": 16.7}, "ωB97M(2) against ωB97M-V": {"on_each_member's_sign": {"agree": 13, "disagree": 0}, "on_each_pair's_order": {"agree": 65, "disagree": 0, "too_close_to_tell": 13}, "mean_difference": 2.77, "mean_absolute_difference_as_percent_of_the_mean_size": 9.4, "mean_absolute_difference_in_changes_between_members_as_percent_of_their_mean_size": 12.6}, "CCSD(T) against ωB97M-V": {"on_each_member's_sign": {"agree": 9, "disagree": 0}, "on_each_pair's_order": {"agree": 33, "disagree": 0, "too_close_to_tell": 3}, "mean_difference": 0.489, "mean_absolute_difference_as_percent_of_the_mean_size": 4.8, "mean_absolute_difference_in_changes_between_members_as_percent_of_their_mean_size": 7.5}}}]}